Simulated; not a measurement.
{"material": "amorphous Ta₅₇Hf₂₉Al₁₄ oxide", "family": "optical oxide films and glasses", "design": {"base": "Ta", "second": "Al", "second_percent": 14, "third": "Hf", "third_percent": 29, "fourth": null, "fourth_percent": 0}, "nominal_atomic_percent": {"Al": 4.35, "Hf": 9.02, "O": 68.9, "Ta": 17.73}, "method": "The learned potential PET-MAD-S 1.6 cooled 6 melts of about 100 atoms (starting temperature 4300 to 4500 K) at 94 to 99 K/ps, with its pressure corrected to DFT's, to 45% of their starting temperature, and then to 300 K in a few ps. r²SCAN+rVV10 then relaxed each glass's atoms and volume at 0 K. Springs kept the hot anions from pairing. So fast a quench leaves more disorder than a real glass has, and the composition may really crystallise or unmix. VASP then calculated the cells in r²SCAN+rVV10 at one k-point, without spin. A cell counts as relaxed if no force is over 0.15 eV/Å. A learned potential proposes how the ions follow a strain or a field, and directions in which it slides are pinned. That can leave one cell's modulus a fifth too high. The moduli are Voigt's averages, an upper bound. Neighbours are counted within 1.32 times the cation's usual distance to its three nearest anions, and their means are over the cations. The mean bond length averages each kind of bond's median. The formation energy is from the elements' crystals and molecules, whose runs had their own cutoff and k-meshes, with no correction. The electrons' responses are plain r²SCAN's. The spectrum is of independent electrons on a finer mesh, with the empty bands raised by HSE06's shift. Tauc's line is fitted where α is 30,000 to 200,000 per cm, and no gap is given where it ends well below the cells' lowest transitions. The index is at 633 nm, from ε∞ in a finite field, with that spectrum's dispersion.", "check_against_measurements": {"summary": "Against measurements on dense films and bulk glasses of oxides and oxynitrides, this method's mean error, and its root-mean-square error in a change, were: density 1% low and 5% (45 cases); Young's modulus 18% low and 21% (29 cases); index 1% high and 3% (34 cases); dielectric constant κ 3% low and 37% (76 cases); Tauc gap 13% low and 23% (31 cases, and 1 with no value). Over amorphous materials of all sorts, they were 1% high and 2% for 50 bond lengths, and 1% high and 13% for 53 coordination numbers. No formation energy or thermal conductivity was compared.", "properties": {"density": {"bar": "met", "least_change_taken_as_resolved": "12%"}, "Young's modulus": {"bar": "missed, with an error in a change of 21% (23% among films), against a bar of 11% and 64% for predicting no change", "least_change_taken_as_resolved": "26%"}, "refractive index": {"bar": "missed, with an error in a change of 4.1% among films, against a bar of 3.5% and 19% for predicting no change", "least_change_taken_as_resolved": "7%"}, "dielectric constant κ": {"bar": "missed, with an error in a change of 37% (45% among films), against a bar of 15% and 90% for predicting no change", "least_change_taken_as_resolved": "57%"}, "Tauc gap": {"bar": "missed, with an error in a change of 23%, against a bar of 9% and 39% for predicting no change", "least_change_taken_as_resolved": "26%"}, "mean bond length": {"bar": "missed, with an error in a change of 2.7% among films, against a bar of 2% and 22% for predicting no change", "least_change_taken_as_resolved": "4%"}, "mean coordination number": {"bar": "missed, with an error in a change of 13% (15% among films), against a bar of 10% and 69% for predicting no change", "least_change_taken_as_resolved": "17%"}}}, "density_g_per_cm3": {"mean": 7.664, "standard_error": 0.071, "cells": 6}, "youngs_modulus_gpa": {"mean": 108.911, "standard_error": 4.975, "cells": 5}, "refractive_index": {"mean": 2.053, "standard_error": 0.011, "cells": 4}, "static_dielectric_constant": {"mean": 16.144, "standard_error": 0.405, "cells": 4}, "tauc_gap_ev": {"mean": 4.804, "standard_error": 0.01, "cells": 4}, "mean_coordination": {"mean": 5.715, "standard_error": 0.047, "cells": 6}, "mean_bond_length_angstrom": {"mean": 1.994, "standard_error": 0.003, "cells": 6}, "formation_energy_ev_per_atom": {"mean": -3.226, "standard_error": 0.004, "cells": 6}, "reuss_lower_bound_on_youngs_modulus_gpa": 99.772, "neighbours": {"Al": {"O": {"number": 4.615, "median_distance_angstrom": 1.8}}, "Hf": {"O": {"number": 6.407, "median_distance_angstrom": 2.113}}, "O": {"Al": {"number": 0.291, "median_distance_angstrom": 1.8}, "Hf": {"number": 0.84, "median_distance_angstrom": 2.113}, "Ta": {"number": 1.449, "median_distance_angstrom": 1.963}}, "Ta": {"O": {"number": 5.632, "median_distance_angstrom": 1.963}}}, "spectrum": {"note": "Near and below the gap it includes the defect states that so fast a quench leaves.", "photon_energy_ev": [3.8, 4.3, 4.8, 5.3, 5.8, 6.3, 6.8, 7.3, 7.8], "epsilon_2": [0.0, 0.0, 0.041, 0.447, 1.594, 3.296, 4.579, 4.972, 4.871]}, "notes_on_the_results": {"remarks": ["Cell 6 gave no elastic constants. They came out unstable, which this method's noise can cause.", "HSE06's highest filled and lowest empty levels at Γ, which may be a defect's, lie 4.62, 4.91, 4.63, 4.69 eV apart in the cells. It puts the six levels on each side of the gap 1.08 eV further apart, on average, than r²SCAN does.", "Tauc's line is fitted to the cells' mean r²SCAN spectrum of independent electrons, raised by that much, where α is 30,000 to 200,000 cm⁻¹. α first reaches 10,000 cm⁻¹ at 4.95 eV and 100,000 cm⁻¹ at 5.60 eV.", "The cells' own indices are 2.079, 2.045, 2.029, 2.058, and those cells' mean density is 7.738 g/cm³."]}, "run_times": ["melt and quench on the learned potential PET-MAD-S 1.6 (with VASP's single points, to correct its pressure), 6 runs (99 to 100 atoms): 5,559 to 10,514 s each on 4 vCPUs (AMD EPYC).", "r²SCAN+rVV10 relaxation in VASP, 6 runs (99 to 100 atoms): 1,130 to 2,245 s each on 16 vCPUs (AMD EPYC, Intel Xeon).", "r²SCAN response to a field in VASP, 4 runs (99 to 100 atoms): 1,263 to 3,988 s each on 16 vCPUs (AMD EPYC, Intel Xeon).", "r²SCAN+rVV10 force constants in VASP, 4 runs (99 to 100 atoms): 452 to 1,654 s each on 16 vCPUs (AMD EPYC, Intel Xeon).", "r²SCAN+rVV10 elastic constants in VASP, 5 runs (99 to 100 atoms): 770 to 1,609 s each on 16 vCPUs (AMD EPYC, Intel Xeon).", "HSE06 levels in VASP, 4 runs (99 to 100 atoms): 280 to 321 s each on 16 vCPUs (AMD EPYC).", "r²SCAN optical spectrum in VASP, 4 runs (99 to 100 atoms): 437 to 731 s each on 16 vCPUs (AMD EPYC, Intel Xeon).", "r²SCAN+rVV10 elastic constants in VASP, with no result: 1,531 s on 16 vCPUs (AMD EPYC)."]}